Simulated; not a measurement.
{"formula": "Nb2VO6", "space_group": "P4_2/mnm", "property": "magnetic ordering temperature, exchange couplings and magnons", "method": {"name": "r²SCAN+U (U = 1 eV on V) fit to collinear orders' energies, with a classical Monte Carlo", "program": "The DFT code and UppASD 6.0.2", "known_error": "On oxides and fluorides with a U it was mostly too low, and came within a quarter of the measured ordering temperature for 7 of 9 in our first test but only 1 of 11 in a second, where it gave 0.1 to 2 times the measured one, and it was far too high for a ferromagnetic iodide."}, "notes": ["These values belong to the calculated collinear order, which may well not be the real one, and another order would have others.", "The couplings are from the energies of collinear orders, with the relaxed crystal held. 13 runs were made, in cells of up to 36 atoms. The k-meshes have 50 to 100 points.", "The model leaves out anisotropy, which can hold a collinear order against a small gain.", "The Curie–Weiss temperature is much rougher than an ordering temperature, and can have the wrong sign where couplings compete.", "A coupling's neighbours are the number of such pairs that an atom of its first site has, on average.", "With the same couplings, quantum spins S would have mean-field and Curie–Weiss temperatures (S + 1)/S times as large as these classical ones.", "With a U the couplings and magnons may still be too strong. Classical spins order too low, which can hide that in the temperature.", "The remaining notes are on the crystal's structure and ground state.", "In our tests on oxides, the gap in r²SCAN with a U missed measured ones by 0.5 eV on average, and was about as often too wide as too narrow.", "r²SCAN+U can choose the wrong magnetic order, or give one to a crystal that really has none."], "caution": "Some of these results are doubtful; see the notes after them.", "structure": {"cell": {"a": 4.778, "c": 9.104}, "sites": [["Nb", "4e", 0, 0, 0.3302], ["V", "2a", 0, 0, 0], ["O", "4f", 0.3111, 0.3111, 0], ["O", "8j", 0.2966, 0.2966, 0.3259]], "relaxed_in": "r²SCAN+U (U = 1 eV on V)", "starting_structure": "a guess, made by putting other elements into another crystal's structure, and relaxing or resizing it with learned potentials"}, "values": {"neel_temperature_K": null, "mean_field_temperature_K": null, "curie_weiss_temperature_K": -43, "model_keeps_the_order": false, "magnon_bandwidth_meV": null, "mean_spins_with_what_they_induce_μB": {"V": 3.0}, "chief_couplings": [{"pair": "V–V", "distance_Å": 4.78, "neighbours": 4, "spins": "half opposed", "J_meV": 1.52}, {"pair": "V–V", "distance_Å": 5.67, "neighbours": 8, "spins": "half opposed", "J_meV": -0.23}, {"pair": "V–V", "distance_Å": 6.76, "neighbours": 2, "spins": "opposed", "J_meV": -7.29}, {"pair": "V–V", "distance_Å": 9.1, "neighbours": 2, "spins": "parallel", "J_meV": -0.37}]}, "ground_state": {"method": "r²SCAN+U", "program": "dft", "energy_above_hull_meV_per_atom": 0, "magnetic_order": "antiferromagnetic"}, "notes_on_the_results": {"notes": ["They are fitted to E = −Σ J e·e over pairs of unit vectors, so a positive J favours parallel spins. There are 4 couplings, out to 9.1 Å, which take in those of longer bonds. The fit has no separate term for 2 bonds within that reach. The fit misses the energies by 0.03 meV per spin, where those energies span 18 meV per spin. One of the orders lies 0.71 meV per spin below the calculated order.", "All of one atom's couplings add up to: V +13.8 meV. In such a sum each counts as positive where it favours this order. In the model, parallel spins lie 12 meV per spin above this order, with the structure held.", "Cooled in UppASD, the model ends in a spiral or canted state, 0.87 meV per spin below this order. That gain is 11.2% of the cooled state's energy. In that state the V–V pairs at 4.78 Å that are opposed in this order have a mean cosine of −0.31, and the V–V pairs at 4.78 Å that are parallel in this order have a mean cosine of +0.50.", "In a classical Monte Carlo (UppASD) the cooled state orders at 16 K, against 59 K in mean field. Since that state isn't the collinear order that was calculated, neither of its temperatures is given as a value. Many other orders have almost the same energy, and the order in which the simulated sample began may only be frozen in, so the Monte Carlo's figure is an upper bound."]}, "run_times": {"this_property": ["r²SCAN+U single point, 11 runs (36 atoms, spin-polarised): from 14 s (54 k-points) to 29 s (75 k-points) on 16 vCPUs (AMD EPYC), summing to 3.5 min.", "r²SCAN+U single point, 2 runs (18 atoms, 100 k-points, spin-polarised): 18 to 23 s each on 4 vCPUs (AMD EPYC).", "UppASD, classical Heisenberg Monte Carlo temperature scan with the model's ground state (4 spins and 32 couplings per cell, supercells of some thousands of spins): 33 s on 16 vCPUs (AMD EPYC).", "Together these used 68 vCPU-minutes."]}}